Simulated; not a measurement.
{"formula": "Pd2PtGa2", "space_group": "Cmc2_1", "property": "optical response and colour of a metal", "method": {"name": "r²SCAN", "program": "dft", "known_error": "In our tests on 21 metals, its reflectance near 633 nm missed the measured one by 4 percentage points in the median, but by 19 to 28 in copper, TiN and AuAl₂, and in an earlier test by 38 in VN."}, "notes": ["The spectrum is that of independent particles, without local fields or spin–orbit coupling. The free electrons' damping isn't calculated, but taken as 0.1 eV. The transitions between bands are smeared by 0.1 eV, and their lifetimes, which would smooth peaks and dips, are left out.", "A reflectance is a flat surface's at normal incidence, and the colour is that of its mirror reflection in daylight. They and ε are means over polarisations. The film is free-standing and has that mean ε, and the sunlight is AM1.5G. The sphere is far smaller than the wavelength, and a value for a range is a mean over photon energy.", "The lowest plasmon is taken as the first energy at which ε₁ rises through zero with an ε₂ under 2, or under 5 if that zero is sharp. The strongest peak of energy loss can lie far higher. Over 8 eV ε₁ often grazes zero, so the plasmon can be many eV wide, and another zero could have counted. Its energy hasn't been tested against measurement."], "values": {"unscreened_plasma_energy_of_free_electrons_eV": 4.49, "least_unscreened_plasma_energy_over_polarisations_eV": 4.06, "polarisation_of_plasmon_and_onset": "along a", "lowest_plasmon_eV": 15.01, "interband_onset_eV": null, "reflectance_percent": {"450 nm": 52, "550 nm": 50, "633 nm": 56, "650 nm": 57}, "permittivity_at_633_nm": {"ε1": -3.3, "ε2": 17}, "interband_ε2": {"0.5 eV": 70, "0.75 eV": 49, "1 eV": 25, "1.25 eV": 24, "1.5 eV": 25, "2 eV": 17, "3 eV": 12, "5 eV": 7.5}, "plasmonic_quality_−ε1/ε2_at_633_nm": 0.19, "colour_CIELAB": {"L*": 77, "a*": 2, "b*": 0, "C*": 2}, "sunlight_absorbed_by_an_opaque_piece_percent": 40, "daylight_through_a_10_nm_film_percent": 27, "width_of_hyperbolic_range_eV": 0.0, "absorption_of_a_small_sphere_in_water_um2_per_um3": {"400 to 700 nm": 17, "700 to 1350 nm": 5.5}, "mean_interband_ε2_from_800_to_2500_nm": 36}, "structure": {"cell": {"a": 4.056, "b": 13.759, "c": 5.401}, "sites": [["Pd", "4a", 0, 0.0227, 0], ["Pd", "4a", 0, 0.1784, 0.3773], ["Pt", "4a", 0, 0.3792, 0.2144], ["Ga", "4a", 0, 0.2058, 0.9005], ["Ga", "4a", 0, 0.4319, 0.7557]], "relaxed_in": "r²SCAN", "starting_structure": "a calculated one from the Alexandria database"}, "ground_state": {"method": "r²SCAN", "program": "dft", "energy_above_hull_meV_per_atom": 55, "magnetic_order": "none"}, "notes_on_the_results": {"notes": ["The free electrons' plasma energy is 4.49 eV (5.0 along a, 4.1 along b and 4.4 along c). The plasmon is given for light polarised along a, where the crystal conducts best. That polarisation's ε₁ first rises through zero at 4.74 eV, but with an ε₂ of 7.0 that is too damped to count as a plasmon. The lowest zero that is sharp, or has little loss, is the plasmon at 15.01 eV.", "For light polarised along a, the ε₂ of the transitions between bands is already over 1 at 0.3 eV, the lowest energy that is looked at, so no onset is given. A clear window, in which it stays under 1 just above the plasmon, is looked for only where the plasmon lies under 5 eV.", "At 633 nm, depending on the polarisation, it reflects 58% along a, 53% along b and 55% along c, a contrast of 5 points.", "The absorption of a small sphere of it in water has no strong, clear peak between 0.5 and 5 eV, but rises to 54 μm² per μm³ by 5 eV. The sphere's plasmon needs ε₁ near −3.5 and a small ε₂.", "From 4.02 eV to 4.74 eV, ε₁ is negative for one polarisation and positive for another, and that is the widest of several such stretches. But to count as hyperbolic it has to be larger in size than ε₂ in both, and no such range is 0.05 eV wide. Within that stretch it comes nearest at 4.20 eV, where ε is −0.58 + 7.7i along a, 0.54 + 7.3i along b and 0.50 + 7.2i along c."]}, "run_times": {"this_property": ["r²SCAN single point with independent-particle optics (10 atoms, 384 k-points, 159 bands, k·p interpolation between the k-points): 3.0 min on 4 vCPUs (AMD EPYC)."]}}